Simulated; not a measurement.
{"series": "Ions by the loss of X from TaCl3X2, in the gas", "what_changes": "the ligand X", "about": "These values are gathered from the members' own records, and the series may have further members that aren't given here. A pair of members is compared in the methods that have both. The methods disagree on it if two put it in opposite orders, each by more than any stated margin, and it's otherwise too close to tell if one is within that margin. Signs are counted likewise. A percentage is null where the mean size is within the margin. Agreement between methods doesn't show that they're right.", "quantities": [{"quantity": "the threshold at 0 K of dissociative attachment, with the electron on what is lost, in eV", "methods_and_checks": ["A threshold is the least energy that an electron has to bring for the parts at rest, with no barrier or resonance calculated, and a negative one means that the step gives out energy. Single points in PySCF, in a triple-zeta basis with diffuse functions (quadruple zeta for CCSD(T)), on ωB97X-D3(BJ) structures, with a shared spin–orbit shift and, unless the value is vertical, zero-point energy. A member may never have been made. Each ion has the lowest form that any start reached. Other isomers weren't searched for, and may lie lower. Thresholds of attachment aren't checked against measurements."], "members": [{"member": "e⁻ + TaH2Cl3 → TaHCl3 + H⁻ (X = H)", "ωB97M-V": 1.72, "PBE0-D3(BJ)": 1.91, "r²SCAN-D4": 1.93, "B2GP-PLYP-D3(BJ)": 2.03, "CCSD(T)": 1.85}, {"member": "e⁻ + TaF2Cl3 → TaFCl3 + F⁻ (X = F)", "ωB97M-V": 2.17, "PBE0-D3(BJ)": 2.23, "r²SCAN-D4": 2.44, "B2GP-PLYP-D3(BJ)": 2.27, "CCSD(T)": 2.26}, {"member": "e⁻ + TaCl3Br2 → TaCl3Br + Br⁻ (X = Br)", "ωB97M-V": -0.51, "PBE0-D3(BJ)": -0.31, "r²SCAN-D4": -0.24, "B2GP-PLYP-D3(BJ)": -0.14, "CCSD(T)": -0.37}, {"member": "e⁻ + TaCl3(OiPr)2 → TaCl3(OiPr) + OiPr⁻ (X = OiPr, isopropoxo)", "ωB97M-V": 2.55, "PBE0-D3(BJ)": 2.58, "r²SCAN-D4": 2.59, "B2GP-PLYP-D3(BJ)": 2.79}], "agreement": {"margin": 0.05, "all methods": {"on_each_member's_sign": {"agree": 4, "disagree": 0}, "on_each_pair's_order": {"agree": 6, "disagree": 0}}, "PBE0-D3(BJ) against ωB97M-V": {"on_each_member's_sign": {"agree": 4, "disagree": 0}, "on_each_pair's_order": {"agree": 6, "disagree": 0}, "mean_difference": 0.12, "mean_absolute_difference_as_percent_of_the_mean_size": 6.9, "mean_absolute_difference_in_changes_between_members_as_percent_of_their_mean_size": 6.6}, "r²SCAN-D4 against ωB97M-V": {"on_each_member's_sign": {"agree": 4, "disagree": 0}, "on_each_pair's_order": {"agree": 6, "disagree": 0}, "mean_difference": 0.198, "mean_absolute_difference_as_percent_of_the_mean_size": 11.4, "mean_absolute_difference_in_changes_between_members_as_percent_of_their_mean_size": 7.8}, "B2GP-PLYP-D3(BJ) against ωB97M-V": {"on_each_member's_sign": {"agree": 4, "disagree": 0}, "on_each_pair's_order": {"agree": 6, "disagree": 0}, "mean_difference": 0.255, "mean_absolute_difference_as_percent_of_the_mean_size": 14.7, "mean_absolute_difference_in_changes_between_members_as_percent_of_their_mean_size": 9.1}, "CCSD(T) against ωB97M-V": {"on_each_member's_sign": {"agree": 3, "disagree": 0}, "on_each_pair's_order": {"agree": 3, "disagree": 0}, "mean_difference": 0.12, "mean_absolute_difference_as_percent_of_the_mean_size": 8.2, "mean_absolute_difference_in_changes_between_members_as_percent_of_their_mean_size": 1.9}}}, {"quantity": "the threshold at 0 K of dissociative ionisation, in eV", "methods_and_checks": ["A threshold is the least energy that an electron has to bring for the parts at rest, with no barrier or resonance calculated, and a negative one means that the step gives out energy. Single points in PySCF, in a triple-zeta basis with diffuse functions (quadruple zeta for CCSD(T)), on ωB97X-D3(BJ) structures, with a shared spin–orbit shift and, unless the value is vertical, zero-point energy. A member may never have been made. Each ion has the lowest form that any start reached. Other isomers weren't searched for, and may lie lower. The check that follows covers only the members that are marked as within it. On 16 measured thresholds of dissociative ionisation (of halomethanes, three hydrides and three carbonyls), ωB97M-V is off by a mean of 0.25 eV (2.1%), which passes the limit of 3% that was set beforehand, as do its trends."], "members": [{"member": "e⁻ + TaH2Cl3 → TaHCl3⁺ + H + 2 e⁻ (X = H)", "ωB97M-V": 9.92, "PBE0-D3(BJ)": 9.84, "r²SCAN-D4": 9.87, "B2GP-PLYP-D3(BJ)": 9.79, "CCSD(T)": 9.91}, {"member": "e⁻ + TaF2Cl3 → TaFCl3⁺ + F + 2 e⁻ (X = F)", "ωB97M-V": 12.84, "PBE0-D3(BJ)": 12.67, "r²SCAN-D4": 12.84, "B2GP-PLYP-D3(BJ)": 12.76, "CCSD(T)": 12.82}, {"member": "e⁻ + TaCl3Br2 → TaCl3Br⁺ + Br + 2 e⁻ (X = Br)", "ωB97M-V": 9.92, "PBE0-D3(BJ)": 10.02, "r²SCAN-D4": 10.04, "B2GP-PLYP-D3(BJ)": 10.04, "CCSD(T)": 9.96}, {"member": "e⁻ + TaCl3(OiPr)2 → TaCl3(OiPr)⁺ + OiPr + 2 e⁻ (X = OiPr, isopropoxo)", "ωB97M-V": 10.61, "PBE0-D3(BJ)": 10.43, "r²SCAN-D4": 10.4, "B2GP-PLYP-D3(BJ)": 10.66}], "agreement": {"margin": 0.05, "all methods": {"on_each_member's_sign": {"agree": 4, "disagree": 0}, "on_each_pair's_order": {"agree": 5, "disagree": 0, "too_close_to_tell": 1}}, "PBE0-D3(BJ) against ωB97M-V": {"on_each_member's_sign": {"agree": 4, "disagree": 0}, "on_each_pair's_order": {"agree": 5, "disagree": 0, "too_close_to_tell": 1}, "mean_difference": -0.0825, "mean_absolute_difference_as_percent_of_the_mean_size": 1.2, "mean_absolute_difference_in_changes_between_members_as_percent_of_their_mean_size": 9.8}, "r²SCAN-D4 against ωB97M-V": {"on_each_member's_sign": {"agree": 4, "disagree": 0}, "on_each_pair's_order": {"agree": 5, "disagree": 0, "too_close_to_tell": 1}, "mean_difference": -0.035, "mean_absolute_difference_as_percent_of_the_mean_size": 0.9, "mean_absolute_difference_in_changes_between_members_as_percent_of_their_mean_size": 11.0}, "B2GP-PLYP-D3(BJ) against ωB97M-V": {"on_each_member's_sign": {"agree": 4, "disagree": 0}, "on_each_pair's_order": {"agree": 5, "disagree": 0, "too_close_to_tell": 1}, "mean_difference": -0.01, "mean_absolute_difference_as_percent_of_the_mean_size": 0.9, "mean_absolute_difference_in_changes_between_members_as_percent_of_their_mean_size": 9.3}, "CCSD(T) against ωB97M-V": {"on_each_member's_sign": {"agree": 3, "disagree": 0}, "on_each_pair's_order": {"agree": 2, "disagree": 0, "too_close_to_tell": 1}, "mean_difference": 0.00333, "mean_absolute_difference_as_percent_of_the_mean_size": 0.2, "mean_absolute_difference_in_changes_between_members_as_percent_of_their_mean_size": 2.1}}}, {"quantity": "the threshold at 0 K of dissociative attachment, with the electron on what remains, in eV", "methods_and_checks": ["A threshold is the least energy that an electron has to bring for the parts at rest, with no barrier or resonance calculated, and a negative one means that the step gives out energy. Single points in PySCF, in a triple-zeta basis with diffuse functions (quadruple zeta for CCSD(T)), on ωB97X-D3(BJ) structures, with a shared spin–orbit shift and, unless the value is vertical, zero-point energy. A member may never have been made. Each ion has the lowest form that any start reached. Other isomers weren't searched for, and may lie lower. Thresholds of attachment aren't checked against measurements."], "members": [{"member": "e⁻ + TaH2Cl3 → TaHCl3⁻ + H (X = H)", "ωB97M-V": 0.76, "PBE0-D3(BJ)": 0.86, "r²SCAN-D4": 1.03, "B2GP-PLYP-D3(BJ)": 0.97, "CCSD(T)": 0.93}, {"member": "e⁻ + TaF2Cl3 → TaFCl3⁻ + F (X = F)", "note": "In ωB97M-V, TaFCl3⁻ is a mixture of spins (⟨S²⟩ is 0.18, against 0.00 for a pure singlet), and no energy is corrected for that.", "ωB97M-V": 3.52, "PBE0-D3(BJ)": 3.7, "r²SCAN-D4": 3.97, "B2GP-PLYP-D3(BJ)": 3.77, "CCSD(T)": 3.55}, {"member": "e⁻ + TaCl3Br2 → TaCl3Br⁻ + Br (X = Br)", "note": "The singlet of TaCl3Br⁻ lies too close to its triplet to be sure of its spin.", "ωB97M-V": 0.71, "PBE0-D3(BJ)": 1.09, "r²SCAN-D4": 1.31, "B2GP-PLYP-D3(BJ)": 1.29, "CCSD(T)": 0.99}, {"member": "e⁻ + TaCl3(OiPr)2 → TaCl3(OiPr)⁻ + OiPr (X = OiPr, isopropoxo)", "note": "In ωB97M-V, TaCl3(OiPr)⁻ is a mixture of spins (⟨S²⟩ is 0.18, against 0.00 for a pure singlet), and no energy is corrected for that.", "ωB97M-V": 2.69, "PBE0-D3(BJ)": 2.86, "r²SCAN-D4": 2.91, "B2GP-PLYP-D3(BJ)": 3.14}], "agreement": {"margin": 0.05, "all methods": {"on_each_member's_sign": {"agree": 4, "disagree": 0}, "on_each_pair's_order": {"agree": 5, "disagree": 0, "too_close_to_tell": 1}}, "PBE0-D3(BJ) against ωB97M-V": {"on_each_member's_sign": {"agree": 4, "disagree": 0}, "on_each_pair's_order": {"agree": 5, "disagree": 0, "too_close_to_tell": 1}, "mean_difference": 0.208, "mean_absolute_difference_as_percent_of_the_mean_size": 10.8, "mean_absolute_difference_in_changes_between_members_as_percent_of_their_mean_size": 8.2}, "r²SCAN-D4 against ωB97M-V": {"on_each_member's_sign": {"agree": 4, "disagree": 0}, "on_each_pair's_order": {"agree": 5, "disagree": 0, "too_close_to_tell": 1}, "mean_difference": 0.385, "mean_absolute_difference_as_percent_of_the_mean_size": 20.1, "mean_absolute_difference_in_changes_between_members_as_percent_of_their_mean_size": 12.7}, "B2GP-PLYP-D3(BJ) against ωB97M-V": {"on_each_member's_sign": {"agree": 4, "disagree": 0}, "on_each_pair's_order": {"agree": 5, "disagree": 0, "too_close_to_tell": 1}, "mean_difference": 0.373, "mean_absolute_difference_as_percent_of_the_mean_size": 19.4, "mean_absolute_difference_in_changes_between_members_as_percent_of_their_mean_size": 12.6}, "CCSD(T) against ωB97M-V": {"on_each_member's_sign": {"agree": 3, "disagree": 0}, "on_each_pair's_order": {"agree": 2, "disagree": 0, "too_close_to_tell": 1}, "mean_difference": 0.16, "mean_absolute_difference_as_percent_of_the_mean_size": 9.6, "mean_absolute_difference_in_changes_between_members_as_percent_of_their_mean_size": 8.9}}}]}